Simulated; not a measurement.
{"formula": "Ca3Al2O6", "space_group": "I4/mmm", "property": "point defect", "of": {"defect": "Si on Al's site"}, "method": {"name": "HSE06 supercell at one k-point, with the atoms held where r²SCAN left them after a search in PBEsol, and corrected for its size", "program": "VASP 6.6.1, with our DFT code for the band gap and the permittivities, and pydefect 0.10.1 for the correction"}, "notes": ["Charges from +1 to −1 were calculated, in a supercell of 99 atoms whose images lie 11.0 Å apart. There, at one mean-value k-point, away from Γ, VASP relaxed eleven defect structures with PBEsol, and then, with r²SCAN, the best at each charge that the defect held. A relaxation stops, often at its first step in the second functional, once it is predicted to gain under 4 meV more in the first or 8 meV in the second, and that gain is counted. One that runs out of steps may have up to 50 meV left. The size correction (after Kumagai and Oba) uses a static permittivity of 12.1 to 17.3 by axis.", "Only the nearest neighbours are listed, so longer bonds may be left out.", "The remaining notes are on the crystal's structure and ground state.", "The gap in r²SCAN is typically 20 to 30% too narrow, by our tests."], "caution": "Some of these results are doubtful; see the notes after them.", "values": {"host_band_gap_eV": 4.21, "stable_charges": null, "transition_levels": [{"charges": "+1/-1", "above_valence_band_eV": null, "below_conduction_band_eV": null}]}, "structure": {"cell": {"a": 3.655, "c": 18.892}, "sites": [["Ca", "2a", 0, 0, 0], ["Ca", "4e", 0, 0, 0.1829], ["Al", "4e", 0, 0, 0.3975], ["O", "4e", 0, 0, 0.3031], ["O", "8g", 0, 0.5, 0.0832]], "relaxed_in": "r²SCAN", "starting_structure": "a calculated one from the Open Quantum Materials Database"}, "ground_state": {"method": "r²SCAN", "program": "our DFT code", "energy_above_hull_meV_per_atom": 42, "magnetic_order": "none"}, "notes_on_the_results": {"notes": ["VASP then ran HSE06 on two of the defect's structures and on the perfect cell, with the atoms held. Those are the states that were stable in r²SCAN or might become so, and the hybrid hasn't tested any other charge. The valence-band top is the perfect cell's highest level, moved by r²SCAN's step from its k-point to the true top, and the gap of 4.2 eV is HSE06's by our DFT code.", "As the Fermi level rises through the gap, the defect's charge seems to go from +1 to −1. (+1/−1) isn't settled: at a charge of 0, the search for a trapped electron found only one that has at most a quarter of its orbital on any one atom, and whose depth this method can't give. Such a carrier can still be a small polaron that one atom shares with its neighbours. By r²SCAN or r²SCAN+rVV10, with the self-interaction taken out, most that we examined had over two thirds of their orbital on seven atoms. Whatever that state's energy, the charges +1 and −1 cross 3.65 eV above the valence-band top and 0.55 eV below the conduction-band bottom, so the donor level is at least that deep. The charge of −1 may not be stable at all, since the state at a charge of 0 may lie lower.", "Counting from the valence-band top, the study from r²SCAN's energies, in the same gap, has (+1/−1) unsettled at 3.60 eV. Not all of that study's levels are settled.", "At a charge of +1, it has 5 O at 1.67 to 1.77 Å, where Al had 5 O at 1.78 to 1.86 Å. At a charge of −1, it has 5 O at 1.85 Å, where Al had 5 O at 1.78 to 1.86 Å, and lies 0.3 Å off the site.", "HSE06 often makes so wide a gap too narrow, by a few tenths of an eV or, in the widest, by over 2 eV, so levels may lie further from one edge or both than is given, and one just inside the true gap may be missed."], "on_the_method": {"known_error": "Twenty donors' levels were 0.13 eV from measured ones on average, but the eight deeper than 0.1 eV were 0.3 off and the worst 1.2."}}, "run_times": {"this_property": ["Our DFT code, r²SCAN single point (11 atoms, 100 k-points): 6 s on 4 vCPUs (Intel Xeon Platinum 8488C).", "Our DFT code, HSE06 single point with band energies (11 atoms, 49 k-points, bands at 1 k-point): 10 s on 16 vCPUs (AMD EPYC).", "Our DFT code, r²SCAN single point with band energies (11 atoms, 144 k-points, bands at 4 k-points): 5 s on 4 vCPUs (Intel Xeon 6975P-C).", "Our DFT code, r²SCAN DFPT Γ-point phonons, permittivity and Born charges with their ground state (11 atoms, 100 k-points, further k-points of its own for the field's response): 15 s on 16 vCPUs (AMD EPYC).", "pydefect, finite-size charge corrections, 16 runs: 1 to 4 s each on 4 vCPUs, summing to 39 s.", "Its runs, timed or not, include those on the perfect crystal, and the semilocal search for the defect's structures."]}}